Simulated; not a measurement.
{"formula": "SrPd6Ga12", "space_group": "R-3m", "property": "relaxed structure and formation energy", "method": {"name": "r²SCAN", "program": "dft", "known_error": "On alloys and other crystals with few anions or none in our tests, it missed measured formation enthalpies by 0.05 eV per atom and volumes by 1.5% on average. Its competing phases and elements may have used any of our builds. Put on one zero, their energies agreed within 0.13 meV per atom in nine of ten, but about one magnetic run in fifty ended in another state."}, "notes": ["A learned potential took the relaxation's first steps, and DFT finished it. No distortion of lower symmetry was looked for, except any that an order of spins or orbitals brings, so the crystal may be unstable against one.", "The hull is built from a list of measured and predicted phases of these elements, in the same method. Most of those were relaxed by a learned potential and then loosely by DFT, which in a few left the potential's cell as it was.", "In our tests the cohesive energies of 22 transition metals missed by 0.4 eV per atom on average, and a compound carries its elements' errors in proportion.", "The states at the Fermi level are averaged over about 0.1 eV.", "A label such as Ga1 counts that element's sites, in the structure's order.", "The formation energy is relative to fcc Sr (ferromagnetic in r²SCAN, unlike the real metal; the moments lower that metal by about 8 meV per Sr atom), fcc Pd (ferromagnetic in r²SCAN, unlike the real metal; the moments lower that metal by about 10 meV per Pd atom) and α-Ga.", "Our list of phases has no other structure of this formula, so none was compared."], "structure": {"cell": {"a": 11.261, "c": 8.956}, "sites": [["Sr", "3a", 0, 0, 0], ["Pd", "18h", 0.1424, 0.8576, 0.5695], ["Ga", "18g", 0.3895, 0, 0.5], ["Ga", "18h", 0.0847, 0.9153, 0.316]], "relaxed_in": "r²SCAN", "before_relaxation": {"source": "a calculated one from the Alexandria database", "space_group": "R-3m", "cell": {"a": 11.399, "c": 9.035}, "sites": [["Sr", "3a", 0, 0, 0], ["Pd", "18h", 0.1428, 0.8572, 0.5701], ["Ga", "18g", 0.3891, 0, 0.5], ["Ga", "18h", 0.0845, 0.9155, 0.3172]]}}, "values": {"formation_energy_eV_per_atom": -0.505, "energy_above_hull_meV_per_atom": 48, "cohesive_energy_eV_per_atom": 3.69, "band_gap_eV": 0.0, "states_at_fermi_level_per_eV_per_atom": 0.21, "unenhanced_sommerfeld_coefficient_mJ_per_K2_per_mol_of_atoms": 0.5, "density_g_per_cm3": 7.91, "volume_Å3_per_atom": 17.26, "magnetic_order": "none", "dimensions_of_bonding": 3, "is_polar": false, "nearest_neighbours_Å": {"Ga–Ga": 2.49, "Pd–Ga": 2.5, "Sr–Ga": 3.28}, "neighbours": {"Sr": "18 Ga (6 at 3.28 and 12 at 3.79 Å) and 6 Pd at 3.82 Å", "Pd": "8 Ga at 2.50 to 2.85 Å, 2 Pd at 3.04 Å and 1 Sr at 3.82 Å", "Ga1": "7 Ga (3 at 2.49 to 2.78 and 4 at 3.18 to 3.48 Å), 4 Pd (2 at 2.50 and 2 at 2.71 Å) and 2 Sr at 3.79 Å", "Ga2": "4 Pd (1 at 2.53, 2 at 2.63 and 1 at 2.85 Å), 5 Ga (2 at 2.78, 2 at 2.86 and 1 at 3.21 Å) and 1 Sr at 3.28 Å"}, "lowest_mixture_of_other_formulas": [{"formula": "SrPdGa6", "space_group": "P4/mmm", "share_of_atoms": 0.421, "formation_energy_eV_per_atom": -0.486, "structure_is_from": "OQMD"}, {"formula": "PdGa", "space_group": "P2_13", "share_of_atoms": 0.316, "formation_energy_eV_per_atom": -0.656, "structure_is_from": "the Materials Project"}, {"formula": "Pd2Ga3", "space_group": "P-3m1", "share_of_atoms": 0.263, "formation_energy_eV_per_atom": -0.538, "structure_is_by_analogy": true}], "energy_above_that_mixture_meV_per_atom": 48}, "notes_on_the_results": {"notes": ["No lower state came from starting with parallel spins.", "It has no gap, as the valence and conduction bands overlap, by at least 0.22 eV."]}, "run_times": {"relaxation_and_ground_state": ["The learned potential PET-MAD, first guess at the structure, which DFT may not use (19 atoms): 7 s on 4 vCPUs (AMD EPYC).", "r²SCAN single point, 2 runs (19 atoms): 22 s (28 k-points, spin-polarised) and 25 s (100 k-points, light settings) on 4 vCPUs (Intel Xeon).", "r²SCAN single point, 3 runs (19 atoms): from 11 s (100 k-points, spin-polarised, light settings) to 19 s (7×7×7 k-mesh) on 16 vCPUs (Intel Xeon), summing to 45 s.", "r²SCAN relaxation (19 atoms, 175 k-points, 6 steps): 22 s on 16 vCPUs (Intel Xeon).", "r²SCAN single point with band energies, 4 runs (19 atoms, 175 k-points): from 35 s (bands at 110 k-points) to 37 s (bands at 103 k-points) on 16 vCPUs, summing to 2.4 min.", "Together these used 60 vCPU-minutes."]}}